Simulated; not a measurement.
{"formula": "Tl2PuSnSe4", "space_group": "P2/m", "property": "orbital make-up of the electronic states", "method": {"name": "r²SCAN+rVV10, with Löwdin's projections of the states", "program": "our DFT code", "known_error": "In our tests on 61 crystals, our DFT code and VASP agreed within 0.05 eV on a centre and 1 point on a share nine times in ten, but another choice of orbitals often changes a share by 10 to 60% of itself, and typically moves a centre by 0.1 eV, or by 0.3 for an early metal's d and 0.7 for a metal's p."}, "notes": ["Our DFT code projects the states on free atoms' orbitals, made orthogonal by Löwdin's method, and our own script averages over energy, so counts and shares are approximate.", "A shell's centre is the mean energy of the middle 80% of its filled states, over all its element's atoms, and its marks are the means around their 10% and 90% points. Its count includes its share of the bonds, so a formally empty shell has one too.", "In reality the 5f states of Pu are much changed by spin–orbit coupling and by correlation, which are left out, so their figures are only a rough guide.", "Densities of states are of both spins, and are converged to about 5%, except beside narrow peaks and in dips. Those at the Fermi level are averaged over about 0.1 eV, so beside a steep edge they take in its tail.", "The rest of the states lies in shells that aren't named, such as most elements' outer s, or in no orbital, as between the atoms. Most metals' empty p shells aren't projected on, so their neighbours' counts and shares take in part of that weight.", "The d shell of Pu is wide enough to take in part of the neighbours' states, so its weight in the filled states and at the Fermi level can be too high.", "These states are calculated without spin–orbit coupling, which would split Se 4p, Sn 5p and Tl 6p.", "The remaining notes are on the crystal's structure and ground state.", "A partly filled 5f shell has several states in r²SCAN, and a calculation can end in one that is up to 0.1 eV per atom above the lowest, with another gap and another ranking of the magnetic orders.", "r²SCAN puts the filled 5f levels of plutonium too high and the empty ones too low, which can close a gap.", "r²SCAN+rVV10 can give a metal moments that are too large, or that the real one lacks, and can choose the wrong order."], "caution": "The crystal's structure or ground state is in some doubt; see the notes after the results.", "values": {"filled_shells": {"Tl 6s": {"electrons_per_atom": 1.9, "centre_eV": -4.85, "lower_mark_eV": -6.3, "upper_mark_eV": -1.3}, "Tl 6p": {"electrons_per_atom": 1.0, "centre_eV": null, "lower_mark_eV": null, "upper_mark_eV": -1.4}, "Pu 6d": {"electrons_per_atom": 2.2, "centre_eV": null, "lower_mark_eV": null, "upper_mark_eV": -1.1}, "Pu 5f": {"electrons_per_atom": 5.2, "centre_eV": -1.57, "lower_mark_eV": -2.5, "upper_mark_eV": -0.5}, "Sn 5s": {"electrons_per_atom": 1.8, "centre_eV": -5.63, "lower_mark_eV": -8.8, "upper_mark_eV": -0.4}, "Sn 5p": {"electrons_per_atom": 1.7, "centre_eV": null, "lower_mark_eV": null, "upper_mark_eV": -2.0}, "Se 4p": {"electrons_per_atom": 4.4, "centre_eV": -2.63, "lower_mark_eV": -5.0, "upper_mark_eV": -1.1}}, "states_at_the_fermi_level_per_eV_per_atom": 0.4, "mean_states_per_eV_per_atom_in_ranges_from_the_fermi_level": {"−1.5 to 0 eV": 0.58, "−0.3 to 0 eV": 0.37, "0 to 0.3 eV": 0.77, "0 to 1.5 eV": 0.25}, "shares_at_the_fermi_level_percent": {"Pu 5f": 66, "Se 4p": 22, "Sn 5s": 5, "Tl 6p": 2, "Pu 6d": 2, "Tl 6s": 2, "the rest": 1}, "states_at_the_fermi_level_per_eV_per_atom_of_its_element": {"Tl 6s": 0.027, "Tl 6p": 0.036, "Pu 6d": 0.066, "Pu 5f": 2.09, "Sn 5s": 0.15, "Sn 5p": 0.015, "Se 4p": 0.17}}, "structure": {"cell": {"a": 7.412, "b": 4.183, "c": 7.856, "beta": 107.67}, "sites": [["Tl", "1a", 0, 0, 0], ["Tl", "1e", 0.5, 0.5, 0], ["Pu", "1f", 0, 0.5, 0.5], ["Sn", "1g", 0.5, 0, 0.5], ["Se", "2m", 0.2307, 0, 0.7073], ["Se", "2n", 0.2525, 0.5, 0.2892]], "relaxed_in": "r²SCAN+rVV10", "starting_structure": "a calculated one from the Alexandria database"}, "ground_state": {"method": "r²SCAN+rVV10", "program": "our DFT code", "energy_above_hull_meV_per_atom": 28, "magnetic_order": "antiferromagnetic"}, "notes_on_the_results": {"notes": ["Part of Tl 6p lies far down, among the s bands, which pull its lower mark down to −12.9 eV, and can pull its centre too, which comes out at −4.48 eV, so neither is given as a value.", "Part of Pu 6d lies far down, among the s bands, which pull its lower mark down to −13.0 eV, and can pull its centre too, which comes out at −4.81 eV, so neither is given as a value.", "Part of Sn 5p lies far down, among the s bands, which pull its lower mark down to −12.4 eV, and can pull its centre too, which comes out at −4.29 eV, so neither is given as a value.", "Energies are from the Fermi level, and states are counted down to −12 eV, or −17 for Tl 6s, Tl 6p, Pu 6d, Sn 5s, Sn 5p and Se 4p. A shell may have gaps between its marks, so its centre is a mean and needn't be a level. Weight in a distant band can pull a mark far out, and the centre too.", "Within 1.5 eV of the Fermi level the density of states, per eV and atom and averaged over about 0.1 eV, is highest (1.15) at the lower end of that range. Unaveraged, it is under 0.002, as in a gap or a very light band, from about +0.54 to +1.19 eV.", "The remaining notes are on the crystal's structure and ground state.", "The ground state's moments on plutonium are the spins alone, without the orbital moments that spin–orbit coupling brings. The real moments on plutonium, and their order, may be quite different, or they may vanish."]}, "run_times": {"this_property": ["Our DFT code, r²SCAN+rVV10 single point with density of states (16 atoms, 5×5×5 k-mesh, 900-point k-mesh for the density of states, spin-polarised): 5.9 min on 16 vCPUs (Intel Xeon)."]}}